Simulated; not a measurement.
{"formula": "Sr2SiO4", "space_group": "P2_1/c", "property": "point defect", "of": {"defect": "interstitial H"}, "method": {"name": "HSE06 supercell at one k-point, with the atoms relaxed from where r²SCAN left them after a search in PBEsol, and corrected for its size, with r²SCAN's changes of energy in a larger supercell of 252 atoms", "program": "VASP 6.6.1, with our DFT code for the band gap and the permittivities, and pydefect 0.10.1 for the correction", "known_error": "Hydrogen's levels were 0.09 eV from measured ones on average in eight semiconductors, though in wide gaps it came out deep where a shallow state is also seen; those tests had no larger supercell and no relaxation in the hybrid."}, "notes": ["Charges from +1 to −1 were calculated, in a supercell of 112 atoms whose images lie 12.1 Å apart. There, at one mean-value k-point, away from Γ, VASP relaxed 36 defect structures with PBEsol, and then, with r²SCAN, the best at each charge that the defect held. A relaxation stops, often at its first step in the second functional, once it is predicted to gain under 4 meV more in the first or 8 meV in the second, and that gain is counted. One that runs out of steps may have up to 50 meV left. The size correction (after Kumagai and Oba) uses a static permittivity of 9.8 to 14.8 by axis.", "Only its likeliest places were calculated, so a lower one may have been missed. Only the nearest neighbours are listed, so longer bonds may be left out.", "The remaining notes are on the crystal's structure and ground state.", "The gap in r²SCAN is typically 20 to 30% too narrow, by our tests."], "caution": "Some of these results are doubtful; see the notes after them.", "structure": {"cell": {"a": 5.672, "b": 7.089, "c": 11.007, "beta": 117.84}, "sites": [["Sr", "4e", 0.0296, 0.0004, 0.3026], ["Sr", "4e", 0.3135, 0.1579, 0.0767], ["Si", "4e", 0.3394, 0.7212, 0.0812], ["O", "4e", 0.155, 0.6773, 0.6411], ["O", "4e", 0.2428, 0.6817, 0.4291], ["O", "4e", 0.2908, 0.0042, 0.5699], ["O", "4e", 0.3459, 0.2307, 0.8222]], "relaxed_in": "r²SCAN", "starting_structure": "a calculated one from the Materials Project"}, "values": {"host_band_gap_eV": 6.34, "stable_charges": [1, -1], "transition_levels": [{"charges": "+1/-1", "above_valence_band_eV": 4.3, "below_conduction_band_eV": 2.04}]}, "ground_state": {"method": "r²SCAN", "program": "our DFT code", "energy_above_hull_meV_per_atom": 0, "magnetic_order": "none"}, "notes_on_the_results": {"notes": ["VASP then relaxed the perfect cell and three of the defect's structures in HSE06, on the same lattice. The perfect cell's atoms moved by up to 0.02 Å, which gained 0.04 eV, and the defect's structures were given the same moves beforehand. The valence-band top is the perfect cell's highest level, moved by r²SCAN's step from its k-point to the true top, and the gap of 6.3 eV is HSE06's by our DFT code.", "With r²SCAN, VASP also relaxed the states that are stable or nearly so in a larger supercell, of 252 atoms whose images lie 15.3 Å apart, and corrected them likewise. That changed their energies by −0.01 eV at +1, 0.00 eV at 0 and +0.01 eV at −1. HSE06 wasn't run in that cell, and its energies at those charges are given the same changes.", "As the Fermi level rises through the gap, the defect's charge goes from +1 to −1. (+1/−1) lies 4.30 eV above the valence-band top and 2.04 eV below the conduction-band bottom. It takes more than one electron at once (negative U), and there the charge 0 lies 1.28 eV higher.", "Counting from the valence-band top, the study from r²SCAN's energies, in the same gap, has (+1/−1) at 4.22 eV.", "At a charge of +1, it has 2 O at 1.12 to 1.29 Å. At a charge of −1, it has 1 Si at 1.64 Å and 2 Sr at 2.13 to 2.34 Å.", "The defect's own relaxation in HSE06 gained 0.02 eV at +1, 0.01 eV at 0 and 0.02 eV at −1.", "From H₂ gas at 1000 K and 1 bar, whatever else that would form, H⁺ costs −2.15 eV with the Fermi level at the valence-band top.", "HSE06 often makes so wide a gap too narrow, by a few tenths of an eV or, in the widest, by over 2 eV, so levels may lie further from one edge or both than is given, and one just inside the true gap may be missed."]}, "run_times": {"this_property": ["Our DFT code, r²SCAN single point (28 atoms, 24 k-points): 17 s on 4 vCPUs (AMD EPYC).", "Our DFT code, HSE06 single point with band energies (28 atoms, 18 k-points, bands at 6 k-points): 2.5 min on 16 vCPUs (AMD EPYC).", "Our DFT code, r²SCAN single point with band energies (28 atoms, 48 k-points, bands at 4 k-points): 12 s on 16 vCPUs (AMD EPYC).", "Our DFT code, r²SCAN DFPT Γ-point phonons, permittivity and Born charges with their ground state (28 atoms, 24 k-points, further k-points of its own for the field's response): 69 s on 16 vCPUs (AMD EPYC).", "pydefect, finite-size charge corrections, 38 runs: 2 to 3 s each on 4 vCPUs, summing to 80 s.", "Its runs, timed or not, include those on the perfect crystal, and the semilocal search for the defect's structures."]}}